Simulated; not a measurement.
{"formula": "ScPtP", "space_group": "P2_1/m", "property": "optical response and colour of a metal", "method": {"name": "r²SCAN", "program": "dft", "known_error": "In our tests on 21 metals, its reflectance near 633 nm missed the measured one by 4 percentage points in the median, but by 19 to 28 in copper, TiN and AuAl₂, and in an earlier test by 38 in VN."}, "notes": ["The spectrum is that of independent particles, without local fields or spin–orbit coupling. The free electrons' damping isn't calculated, but taken as 0.1 eV. The transitions between bands are smeared by 0.1 eV, and their lifetimes, which would smooth peaks and dips, are left out.", "A reflectance is a flat surface's at normal incidence, and the colour is that of its mirror reflection in daylight. They and ε are means over polarisations. The film is free-standing and has that mean ε, and the sunlight is AM1.5G. The sphere is far smaller than the wavelength, and a value for a range is a mean over photon energy.", "The lowest plasmon is taken as the first energy at which ε₁ rises through zero with an ε₂ under 2, or under 5 if that zero is sharp. The strongest peak of energy loss can lie far higher. Over 8 eV ε₁ often grazes zero, so the plasmon can be many eV wide, and another zero could have counted. Its energy hasn't been tested against measurement."], "caution": "The crystal's structure or ground state is in some doubt; see the notes after the results.", "structure": {"cell": {"a": 6.542, "b": 3.876, "c": 11.172, "beta": 90.2}, "sites": [["Sc", "2e", 0.0305, 0.25, 0.2105], ["Sc", "2e", 0.5325, 0.25, 0.1192], ["Sc", "2e", 0.6562, 0.25, 0.4194], ["Pt", "2e", 0.0126, 0.25, 0.595], ["Pt", "2e", 0.1553, 0.25, 0.9573], ["Pt", "2e", 0.6257, 0.25, 0.7079], ["P", "2e", 0.251, 0.25, 0.4177], ["P", "2e", 0.2646, 0.25, 0.7509], ["P", "2e", 0.7501, 0.25, 0.9153]], "relaxed_in": "r²SCAN", "starting_structure": "a calculated one from the Alexandria database"}, "values": {"unscreened_plasma_energy_of_free_electrons_eV": 1.86, "least_unscreened_plasma_energy_over_polarisations_eV": 1.42, "polarisation_of_plasmon_and_onset": "in the direction in which the crystal conducts best", "lowest_plasmon_eV": 19.35, "interband_onset_eV": null, "reflectance_percent": {"450 nm": 48, "550 nm": 49, "633 nm": 48, "650 nm": 47}, "permittivity_at_633_nm": {"ε1": 16, "ε2": 18}, "interband_ε2": {"0.5 eV": 29, "0.75 eV": 15, "1 eV": 15, "1.25 eV": 16, "1.5 eV": 15, "2 eV": 19, "3 eV": 18, "5 eV": 9.2}, "colour_CIELAB": {"L*": 75, "a*": 0, "b*": 1, "C*": 1}, "sunlight_absorbed_by_an_opaque_piece_percent": 53, "daylight_through_a_10_nm_film_percent": 21, "width_of_hyperbolic_range_eV": 0.0, "absorption_of_a_small_sphere_in_water_um2_per_um3": {"400 to 700 nm": 9.8, "700 to 1350 nm": 3.7}, "mean_interband_ε2_from_800_to_2500_nm": 17}, "ground_state": {"method": "r²SCAN", "program": "dft", "energy_above_hull_meV_per_atom": 8, "magnetic_order": "none"}, "notes_on_the_results": {"notes": ["The free electrons' plasma energy is 1.86 eV (2.5 along b, 1.5 at 7° from c and 1.4 nearly perpendicular to the bc plane). The plasmon is given for light polarised in the direction in which the crystal conducts best. That polarisation's ε₁ first rises through zero at 0.73 eV, but with an ε₂ of 18 that is too damped to count as a plasmon. The lowest zero that is sharp, or has little loss, is the plasmon at 19.35 eV.", "Up to 8 eV, the mean ε₂ of the transitions between bands has a local peak of 21 at 2.2 eV. For light polarised in the direction in which the crystal conducts best, the ε₂ of the transitions between bands is already over 1 at 0.3 eV, the lowest energy that is looked at, so no onset is given. A clear window, in which it stays under 1 just above the plasmon, is looked for only where the plasmon lies under 5 eV.", "At 633 nm, depending on the polarisation, the reflectance runs from 46 to 49%, a contrast of 3 points.", "The absorption of a small sphere of it in water has no strong, clear peak between 0.5 and 5 eV, but rises to 49 μm² per μm³ by 5 eV. The sphere's plasmon needs ε₁ near −3.5 and a small ε₂.", "From 4.22 eV to 6.09 eV, ε₁ is negative for one polarisation and positive for another, and that is the widest of several such stretches. But to count as hyperbolic it has to be larger in size than ε₂ in both, and no such range is 0.05 eV wide. Within that stretch it comes nearest at 5.60 eV, where ε is −0.88 + 8.3i at 3° from c and 1.8 + 7.8i along b.", "The remaining notes are on the crystal's structure and ground state.", "The crystal lies 8 meV per atom above another structure of this formula, one from the Materials Project in space group Pnma."]}, "run_times": {"this_property": ["r²SCAN single point with independent-particle optics (18 atoms, 210 k-points, 105-point k-mesh for the optics, 250 bands, k·p interpolation between the k-points): 60 s on 16 vCPUs (AMD EPYC)."]}}